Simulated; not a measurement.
{"formula": "K3LiP2O7", "space_group": "C222_1", "property": "surface energy and band edges", "of": {"face": "(1 1 0)", "termination": "O, with Li at 0.23 Å and O at 0.47 Å beneath it as cut"}, "method": {"name": "r²SCAN on a slab, with HSE06 for the band edges that are marked so", "program": "dft", "known_error": "In our tests on ten faces, ionisation energies were on average 0.4 eV off in HSE06 and 0.8 in r²SCAN, and up to 1.1 and 1.7 too low (MgO), and seven faces' affinities 0.3 and 0.4 eV off on average, and up to 0.9 and 1.2; the surface energy is untested."}, "notes": ["The band edges are the crystal's own, and leave out the face's states in the gap.", "The cut isn't flat, but goes round some atoms.", "The cut breaks 21.6 K–O (2.73 to 3.27 Å) and 2.7 Li–O (1.96 Å) bonds per nm², for the two new faces together.", "The slab is bare and stoichiometric. A learned potential (PET-OMat) chose its cut and starting positions, from which r²SCAN relaxed it, with its middle held. A reconstruction may have been missed.", "The remaining notes are on the crystal's structure and ground state.", "The gap in r²SCAN is typically 20 to 30% too narrow, by our tests."], "caution": "Some of these results are doubtful; see the notes after them.", "structure": {"cell": {"a": 6.051, "b": 9.304, "c": 13.319}, "sites": [["K", "4a", 0.1345, 0, 0], ["K", "8c", 0.1201, 0.3437, 0.1234], ["Li", "4b", 0, 0.9892, 0.25], ["P", "8c", 0.134, 0.3078, 0.8447], ["O", "4b", 0, 0.6223, 0.25], ["O", "8c", 0.0192, 0.3235, 0.5659], ["O", "8c", 0.1577, 0.1001, 0.3523], ["O", "8c", 0.1865, 0.1521, 0.8187]], "relaxed_in": "r²SCAN", "starting_structure": "a calculated one from the Materials Project", "slab": {"atoms": 104, "thickness_A": 20.3, "surface_cell": {"a": 5.55, "b": 13.32, "gamma": 90.0}}}, "values": {"surface_energy_J_per_m2": 0.5, "ionisation_energy_eV": 6.06, "electron_affinity_eV": 0.27, "ionisation_energy_hse06_eV": 6.91, "electron_affinity_hse06_eV": 0.03, "gap_at_face_eV": 4.3, "filled_surface_states_above_valence_top_eV": 0.75, "empty_surface_states_below_conduction_bottom_eV": 0.74, "tensile_surface_stress_averaged_over_directions_N_per_m": -0.2, "outer_atoms_move_out_from_slab_middle_A": {"O": -0.05}}, "ground_state": {"method": "r²SCAN", "program": "dft", "energy_above_hull_meV_per_atom": 0, "magnetic_order": "none"}, "notes_on_the_results": {"notes": ["The lowest of the face's empty states lies only 1.01 eV under the vacuum level, and so may reach well outside the face."]}, "run_times": {"this_property": ["The learned potential PET-OMat, first guess at the structure, which DFT may not use (26 atoms): 11 s on 4 vCPUs (AMD EPYC).", "The learned potential PET-OMat, screening and relaxations of candidate slabs, 4 runs: from 2.6 min (at most 128 atoms, 1 face) to 17 min (at most 128 atoms, 13 faces) on 16 vCPUs, summing to 28 min.", "r²SCAN relaxation in a fixed cell, 6 runs (6 k-points, cell with vacuum): from 33 s (52 atoms, 7 steps) to 2.1 min (130 atoms, 9 steps) on 16 vCPUs, summing to 7.1 min.", "r²SCAN single point, 9 runs: from 14 s (78 atoms, 2 k-points, cell with vacuum) to 1.7 min (130 atoms, 8 k-points, cell with vacuum) on 16 vCPUs, summing to 6.2 min.", "r²SCAN single point, 3 runs: from 23 s (26 atoms, 40 k-points) to 75 s (26 atoms, 48 k-points) on 4 vCPUs, summing to 2.4 min.", "r²SCAN single point with band energies, 3 runs (cell with vacuum): from 1.7 min (104 atoms, 12 k-points, bands at 14 k-points) to 2.5 min (130 atoms, 8 k-points, bands at 14 k-points) on 16 vCPUs (AMD EPYC), summing to 6.3 min.", "r²SCAN single point with band energies, 2 runs (26 atoms, bands at 1 k-point): 19 s (18 k-points) and 22 s (32 k-points) on 4 vCPUs (Intel Xeon).", "HSE06 single point with band energies (26 atoms, 18 k-points, bands at 1 k-point): 18 s on 16 vCPUs (AMD EPYC).", "HSE06 single point, 3 runs (cell with vacuum): from 48 s (78 atoms, 2 k-points) to 88 s (78 atoms, 3 k-points) on 16 vCPUs, summing to 3.3 min.", "Together these used 14 vCPU-hours.", "These runs were for 3 cuts of its faces together."]}}